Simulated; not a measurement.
{"formula": "C18H30N8NiO10", "space_group": "P-1", "property": "relaxed structure and formation energy", "method": {"name": "r²SCAN+rVV10", "program": "dft", "known_error": "On molecular and organic crystals with hydrogen in our tests, none with a Hubbard U, it put 14 formation energies 0.1 eV per atom below their measured enthalpies, and made volumes 5% too small, on average. Its competing phases and elements may have used any of our builds. Put on one zero, their energies agreed within 0.13 meV per atom in nine of ten, but about one magnetic run in fifty ended in another state."}, "notes": ["The hull is built from a list of measured and predicted phases of these elements, in the same method. Most of those were relaxed by a learned potential and then loosely by DFT, which in a few left the potential's cell as it was.", "In our tests the cohesive energies of 22 transition metals missed by 0.4 eV per atom on average, and a compound carries its elements' errors in proportion.", "The formation energy leaves out zero-point energy, which matters with so much hydrogen, and in our tests those of compounds rich in N–H bonds lay 0.06 to 0.19 eV per atom below their measured enthalpies.", "The cohesive energy is relative to free atoms, and not to free molecules.", "An organic compound can lie far above the hull and still keep, since its bonds change only over high barriers.", "The groups are judged by their atoms' distances, and leave out bonds to metals.", "A label such as C1 counts that element's sites, in the structure's order.", "The formation energy is relative to ferromagnetic fcc Ni, graphite, O₂ molecules, N₂ molecules and H₂ molecules.", "Our list of phases has no other structure of this formula, so none was compared.", "Without a U, the gap in r²SCAN+rVV10 of a compound with moments on an open d shell can be several times too narrow.", "r²SCAN+rVV10 can choose the wrong magnetic order, or give one to a crystal that really has none."], "caution": "Some of these results are doubtful; see the notes after them.", "structure": {"cell": {"a": 7.709, "b": 8.694, "c": 9.933, "alpha": 66.26, "beta": 70.63, "gamma": 82.04}, "sites": [["Ni", "1a", 0, 0, 0], ["C", "2i", 0.0676, 0.395, 0.1677], ["C", "2i", 0.1032, 0.5309, 0.7888], ["C", "2i", 0.1096, 0.3568, 0.8309], ["C", "2i", 0.2019, 0.6681, 0.0444], ["C", "2i", 0.2057, 0.9694, 0.3929], ["C", "2i", 0.2219, 0.4959, 0.0854], ["C", "2i", 0.2549, 0.3962, 0.4485], ["C", "2i", 0.2684, 0.6323, 0.7087], ["C", "2i", 0.4057, 0.9678, 0.3034], ["O", "2i", 0.1222, 0.2963, 0.524], ["O", "2i", 0.1303, 0.0123, 0.777], ["O", "2i", 0.2493, 0.0353, 0.02], ["O", "2i", 0.4514, 0.8802, 0.2204], ["O", "2i", 0.4823, 0.9472, 0.6872], ["N", "2i", 0.0379, 0.7408, 0.0851], ["N", "2i", 0.2369, 0.5619, 0.4042], ["N", "2i", 0.4283, 0.3308, 0.4093], ["N", "2i", 0.4261, 0.5653, 0.6676], ["H", "2i", 0.0774, 0.2609, 0.1947], ["H", "2i", 0.121, 0.1179, 0.6912], ["H", "2i", 0.108, 0.6113, 0.4321], ["H", "2i", 0.1225, 0.0073, 0.3145], ["H", "2i", 0.1617, 0.8422, 0.4735], ["H", "2i", 0.1781, 0.0527, 0.4552], ["H", "2i", 0.2398, 0.2955, 0.798], ["H", "2i", 0.2651, -0.0137, 0.7514], ["H", "2i", 0.2523, 0.7663, 0.6862], ["H", "2i", 0.2993, 0.957, 0.1016], ["H", "2i", 0.3178, 0.7524, 0.975], ["H", "2i", 0.3558, 0.4418, 0.0487], ["H", "2i", 0.3464, 0.6391, 0.3392], ["H", "2i", 0.3571, 0.0679, 0.9247], ["H", "2i", 0.441, 0.2096, 0.4136]], "relaxed_in": "r²SCAN+rVV10", "before_relaxation": {"source": "a measured one from the Crystallography Open Database", "space_group": "P-1", "cell": {"a": 7.85, "b": 8.836, "c": 10.271, "alpha": 65.82, "beta": 69.68, "gamma": 82.14}, "sites": [["Ni", "1a", 0, 0, 0], ["C", "2i", 0.0585, 0.3981, 0.1694], ["C", "2i", 0.1094, 0.5296, 0.7904], ["C", "2i", 0.1148, 0.3577, 0.8352], ["C", "2i", 0.1938, 0.6673, 0.046], ["C", "2i", 0.2101, 0.9763, 0.3926], ["C", "2i", 0.2118, 0.4977, 0.0884], ["C", "2i", 0.2539, 0.3967, 0.45], ["C", "2i", 0.2752, 0.6301, 0.7085], ["C", "2i", 0.4071, 0.9736, 0.3014], ["O", "2i", 0.1214, 0.2993, 0.5265], ["O", "2i", 0.1289, 0.0156, 0.7808], ["O", "2i", 0.2481, 0.0282, 0.0165], ["O", "2i", 0.4464, 0.8941, 0.2167], ["O", "2i", 0.4793, 0.951, 0.6861], ["N", "2i", 0.0322, 0.7401, 0.0823], ["N", "2i", 0.2395, 0.5601, 0.4053], ["N", "2i", 0.4236, 0.3328, 0.4093], ["N", "2i", 0.4296, 0.5631, 0.6704], ["H", "2i", 0.068, 0.2815, 0.1974], ["H", "2i", 0.118, 0.099, 0.714], ["H", "2i", 0.129, 0.604, 0.427], ["H", "2i", 0.1363, 0.0163, 0.3253], ["H", "2i", 0.1707, 0.8639, 0.4665], ["H", "2i", 0.1951, 0.0504, 0.4453], ["H", "2i", 0.2287, 0.3075, 0.8057], ["H", "2i", 0.243, 0, 0.761], ["H", "2i", 0.2683, 0.7464, 0.6832], ["H", "2i", 0.283, 0.976, 0.092], ["H", "2i", 0.2996, 0.7351, 0.989], ["H", "2i", 0.3282, 0.45, 0.0622], ["H", "2i", 0.332, 0.624, 0.348], ["H", "2i", 0.345, 0.053, 0.937], ["H", "2i", 0.432, 0.238, 0.422]]}}, "values": {"formation_energy_eV_per_atom": -0.434, "energy_above_hull_meV_per_atom": 154, "cohesive_energy_eV_per_atom": 4.62, "band_gap_eV": 2.61, "gap_is_direct": false, "least_direct_gap_eV": 2.64, "density_g_per_cm3": 1.67, "volume_Å3_per_atom": 8.58, "magnetic_order": "ferromagnetic", "kind_of_order_is_decided_in_this_method": false, "net_moment_μB_per_formula_unit": 2.0, "covalent_groups_of_non_metals_per_formula_unit": {"C7H8N4O": 2, "C2H3O2": 2, "H2O": 4}, "dimensions_of_bonding": 0, "is_polar": false, "nearest_neighbours_Å": {"O–H": 0.98, "N–H": 1.01, "C–H": 1.08, "C–O": 1.25, "C–N": 1.28, "C–C": 1.38, "Ni–O": 2.07}, "neighbours": {"Ni": "4 O at 2.07 Å and 2 N at 2.08 Å [NiO₄N₂ octahedron]", "C1 and C6": "1 H at 1.08 Å and 2 C at 1.38 to 1.40 Å (C–C–C 119°)", "C2": "3 C (2 at 1.40 and 1 at 1.45 Å)", "C3, C4 and C8": "1 H at 1.08 to 1.09 Å, 1 N at 1.28 to 1.34 Å and 1 C at 1.39 to 1.45 Å (N–C–C 121 to 123°)", "C5": "3 H at 1.09 Å and 1 C at 1.50 Å", "C7": "1 O at 1.25 Å and 2 N at 1.33 and 1.37 Å", "C9": "2 O at 1.26 and 1.27 Å (124° apart) and 1 C at 1.50 Å", "O1, O4 and O5": "1 C at 1.25 to 1.27 Å", "O2 and O3": "2 H at 0.98 to 1.00 Å (104 to 105° apart) and 1 Ni at 2.07 Å", "N1": "2 C at 1.33 and 1.34 Å (119° apart) and 1 Ni at 2.08 Å", "N2": "2 H at 1.01 and 1.02 Å (120° apart) and 1 C at 1.33 Å", "N3": "1 H at 1.03 Å, 1 N at 1.35 Å and 1 C at 1.37 Å (N–N–C 120°)", "N4": "1 C at 1.28 Å and 1 N at 1.35 Å (C–N–N 117°)", "H1, H4, H5, H6, H7, H9, H11 and H12": "1 C at 1.08 to 1.09 Å", "H2 and H10": "1 O at 0.98 Å, facing 1 O at 1.76 to 1.81 Å (O–H···O 158 to 174°)", "H3 and H15": "1 N at 1.02 to 1.03 Å, facing 1 O at 1.83 to 1.92 Å (N–H···O 151 to 178°)", "H8 and H14": "1 O at 1.00 Å, facing 1 O at 1.62 to 1.65 Å (O–H···O 172 to 174°)", "H13": "1 N at 1.01 Å, facing 1 O at 2.07 Å (N–H···O 149°)"}, "lowest_mixture_of_other_formulas": [{"formula": "NH4CH2O2N", "space_group": "Ibam", "share_of_atoms": 0.41, "formation_energy_eV_per_atom": -0.731, "structure_is_from": "the Materials Project"}, {"formula": "(NH4)2CO3·H2O", "space_group": "Pnma", "share_of_atoms": 0.254, "formation_energy_eV_per_atom": -0.855, "structure_is_from": "OQMD"}, {"formula": "C", "share_of_atoms": 0.216}, {"formula": "NH3·H2O", "space_group": "Pbca", "share_of_atoms": 0.104, "formation_energy_eV_per_atom": -0.675}, {"formula": "Ni", "share_of_atoms": 0.015}], "energy_above_that_mixture_meV_per_atom": 154}, "measured": ["Measured at 193 K: a = 7.850 Å, b = 8.836 Å, c = 10.271 Å, α = 65.82°, β = 69.68° and γ = 82.14° (Acta Crystallographica E, 2004; COD 2203796). The relaxed volume is 5.7% smaller. In the measured cell, the relaxed fractional coordinates put every atom but H within 0.12 Å of its measured place, and every H within 0.29 Å. A measured place of H is often rough, above all where it was found with X-rays, which hardly see H and put it too near the atom that it is bonded to."], "notes_on_the_results": {"notes": ["DFT reaches this structure both by itself and after a learned potential has taken the relaxation's first steps. No distortion of lower symmetry was looked for, except any that an order of spins or orbitals brings, so the crystal may be unstable against one.", "Its volume ends 6% smaller than in the measured structure from which it began. The calculation leaves out thermal and zero-point expansion.", "The strongest bonds, judged by their lengths, form separate NiC₁₄O₆N₈H₂₄ and C₂H₃O₂ groups, and the shortest contact between those is O–H at 1.62 Å. Between atoms other than H it is O–O at 2.62 Å.", "The magnetic order is undecided, since the lowest states are too close to rank with confidence. The spins lie 7.7 Å or more apart and hardly couple, so they would be paramagnetic at all but the lowest temperatures.", "The band gap runs from the top of the valence bands at the zone-boundary point k = (0, 0.5, 0) in the majority spin to the bottom of the conduction bands at the zone-boundary point k = (0, 0, 0.5) in the other. The least direct gap within one spin lies at the zone-boundary point k = (0, 0.5, 0.5). Here k is in the reciprocal axes of the conventional cell."]}, "run_times": {"relaxation_and_ground_state": ["The learned potential PET-OMat, first guess at the structure, which DFT may not use (67 atoms): 26 s on 4 vCPUs (Intel Xeon).", "r²SCAN+rVV10 single point, 18 runs: from 10 s (67 atoms, 12 k-points, spin-polarised, light settings) to 2.0 min (67 atoms, 72 k-points, spin-polarised) on 16 vCPUs (Intel Xeon), summing to 7.5 min.", "r²SCAN+rVV10 relaxation, 6 runs (spin-polarised): from 24 s (67 atoms, 18 k-points, 2 steps) to 2.2 min (134 atoms, 36 k-points, 2 steps) on 16 vCPUs (Intel Xeon), summing to 7.4 min.", "r²SCAN+rVV10 single point with band energies, 2 runs (67 atoms, 72 k-points, spin-polarised): 62 s (bands at 21 k-points) and 2.0 min (bands at 86 k-points) on 16 vCPUs (Intel Xeon).", "Together these used 4.8 vCPU-hours."]}}